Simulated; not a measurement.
{"material": "Al₀.₅₆₂₅Ga₀.₄₃₇₅N/In₀.₂₅Ga₀.₇₅N on GaN(10−10)", "family": "junctions of wurtzite nitrides and oxides", "design": {"substrate": "GaN", "face": "10-10", "first": "Al0.5625Ga0.4375N", "second": "In0.25Ga0.75N"}, "junction": "Al₀.₅₆₂₅Ga₀.₄₃₇₅N/In₀.₂₅Ga₀.₇₅N on GaN(10−10)", "substrate": "GaN", "face": "10-10", "method": "VASP. Each layer is strained to the substrate's lattice and relaxed in r²SCAN+rVV10. Its band edges are HSE06's, plus the shift that spin–orbit coupling gives the valence edge in r²SCAN. A superlattice of the two, relaxed in r²SCAN, lines them up. An alloy's conduction edge is the centre of its lowest unfolded valley.", "check_against_measurements": {"summary": "Against ten measured wurtzite junctions, all with GaN or ZnO as one side, changes in the barrier for holes were worse than predicting none. That comes from ScAlN on GaN, which missed a second-hand value (Jin et al., 2020, as quoted by Lonergan et al., 2026) by 0.79 eV. Our DFT code gives the same barrier within 0.01, and the cause is unchecked. Scandium was left out of these rules after that was seen. The other nine missed by 0.07 on average, where their measured barriers average only 0.11 and none is over 0.25, so they miss the bar too. Of four barriers for electrons, two came out at about half the measured value, and one at over twice it. Larger barriers are unchecked, and the gaps weren't scored.", "properties": {"barrier for electrons": {"bar": "missed, with only four measured junctions against the six needed, which were 0.18 eV off on barriers that average 0.33", "least_change_taken_as_resolved": "0.35 eV"}, "barrier for holes": {"bar": "missed, with an error in a change of 0.25 eV, or 0.09 without one junction with scandium, where predicting no change has 0.17 and the bar is half of that", "least_change_taken_as_resolved": "0.35 eV"}}, "failed": {"barrier for holes, counting one junction with scandium, which was then left out of the family": "an error in a change of 0.25 eV, against a bar of 0.09 and 0.17 for predicting no change"}}, "limits": "The atoms are at rest and the interfaces abrupt. Each layer is taken as coherent and uniform, whether or not it could be grown so. This method's gaps are mostly too small, by up to about 0.3 eV in cubic III–V compounds, 0.5 in cubic II–VI ones and 0.9 in ZnO, so it can close a narrow gap that is really open. An alloy's small cell can split its top valence bands without any strain, which lifts its valence edge. The small cell also mixes the valleys, so the conduction edge can lie 0.3 eV above the cell's lowest level, and is then uncertain by about 0.1. ", "definition": "A barrier is the step in energy that a carrier meets in passing from the first layer into the second, as the mean of the superlattice's two interfaces. For electrons it is the second layer's conduction edge less the first's, and for holes the first layer's valence edge less the second's.", "barriers_eV": {"HSE06": {"electrons": -1.141, "holes": -0.549}, "HSE06 with spin–orbit coupling": {"electrons": -1.141, "holes": -0.547}}, "alignment_as_calculated": "of type I, with both carriers in the second layer", "first_layer": {"material": "Al0.5625Ga0.4375N", "cell": "one special quasirandom structure of 32 atoms", "unstrained_a_by_Vegards_law_A": 3.137, "mean_strain_in_plane_percent": 1.89, "strain_along_growth_axis_percent": -1.1, "mean_tensile_stress_in_plane_GPa": 7.5, "mean_bond_lengths_A": {"Al–N": 1.909, "Ga–N": 1.96}, "band_gap_eV": {"HSE06": 4.117, "HSE06 with spin–orbit coupling": 4.117}, "HSE06_valleys_above_conduction_edge_eV": {"Γ": [0.0], "U": [1.51, 1.43, 1.51], "K": [1.95], "M": [2.57, 2.23, 2.56]}, "r2SCAN_splitting_of_top_two_valence_bands_by_strain_and_the_cells_low_symmetry_eV": 0.139, "structure_before_relaxing": {"cell_A": [[10.362, 0.0, 0.0], [0.0, 6.364, 0.0], [0.0, -3.182, 5.373]], "symbols": ["Al", "N", "Al", "N", "Ga", "N", "Al", "N", "Al", "N", "Ga", "N", "Ga", "N", "Al", "N", "Ga", "N", "Al", "N", "Al", "N", "Ga", "N", "Al", "N", "Ga", "N", "Al", "N", "Ga", "N"], "positions_A": [[1.295, 0.0, 1.791], [3.238, 0.0, 1.791], [3.886, 1.591, 0.895], [0.648, 1.591, 0.895], [1.295, -1.591, 4.477], [3.238, -1.591, 4.477], [3.886, 0.0, 3.582], [0.648, 0.0, 3.582], [1.295, 3.182, 1.791], [3.238, 3.182, 1.791], [3.886, 4.773, 0.895], [0.648, 4.773, 0.895], [1.295, 1.591, 4.477], [3.238, 1.591, 4.477], [3.886, 3.182, 3.582], [0.648, 3.182, 3.582], [6.476, 0.0, 1.791], [8.419, 0.0, 1.791], [9.067, 1.591, 0.895], [5.829, 1.591, 0.895], [6.476, -1.591, 4.477], [8.419, -1.591, 4.477], [9.067, 0.0, 3.582], [5.829, 0.0, 3.582], [6.476, 3.182, 1.791], [8.419, 3.182, 1.791], [9.067, 4.773, 0.895], [5.829, 4.773, 0.895], [6.476, 1.591, 4.477], [8.419, 1.591, 4.477], [9.067, 3.182, 3.582], [5.829, 3.182, 3.582]]}, "structure_after_relaxing": {"cell_A": [[10.362, 0.0, 0.0], [0.0, 6.364, 0.0], [0.0, -3.182, 5.374]], "symbols": ["Al", "N", "Al", "N", "Ga", "N", "Al", "N", "Al", "N", "Ga", "N", "Ga", "N", "Al", "N", "Ga", "N", "Al", "N", "Al", "N", "Ga", "N", "Al", "N", "Ga", "N", "Al", "N", "Ga", "N"], "positions_A": [[1.299, 0.01, 1.784], [3.228, 0.039, 1.798], [3.882, 1.594, 0.902], [0.634, 1.594, 0.942], [1.32, -1.591, 4.478], [3.307, -1.593, 4.463], [3.893, -0.001, 3.58], [0.669, -0.001, 3.56], [1.301, 3.174, 1.786], [3.223, 3.143, 1.801], [3.886, 4.77, 0.909], [0.698, 4.771, 0.947], [1.322, 1.594, 4.471], [3.296, 1.593, 4.425], [3.902, 3.183, 3.578], [0.66, 3.185, 3.558], [6.47, 0.009, 1.786], [8.439, 0.036, 1.756], [9.063, 1.597, 0.895], [5.797, 1.628, 0.892], [6.444, -1.59, 4.479], [8.373, -1.591, 4.507], [9.058, -0.002, 3.593], [5.812, -0.001, 3.628], [6.462, 3.173, 1.79], [8.38, 3.142, 1.757], [9.067, 4.765, 0.901], [5.861, 4.738, 0.896], [6.445, 1.59, 4.47], [8.36, 1.589, 4.467], [9.047, 3.182, 3.587], [5.832, 3.183, 3.591]]}}, "second_layer": {"material": "In0.25Ga0.75N", "cell": "one special quasirandom structure of 32 atoms", "unstrained_a_by_Vegards_law_A": 3.272, "mean_strain_in_plane_percent": -2.63, "strain_along_growth_axis_percent": 2.07, "mean_tensile_stress_in_plane_GPa": -9.8, "mean_bond_lengths_A": {"Ga–N": 1.946, "In–N": 2.092}, "band_gap_eV": {"HSE06": 2.427, "HSE06 with spin–orbit coupling": 2.429}, "HSE06_valleys_above_conduction_edge_eV": {"Γ": [0.0], "U": [2.48, 2.76, 2.51], "M": [3.11, 3.94, 3.15], "K": [3.74]}, "r2SCAN_splitting_of_top_two_valence_bands_by_strain_and_the_cells_low_symmetry_eV": 0.088, "structure_before_relaxing": {"cell_A": [[10.362, 0.0, 0.0], [0.0, 6.364, 0.0], [0.0, -3.182, 5.759]], "symbols": ["In", "N", "Ga", "N", "Ga", "N", "In", "N", "Ga", "N", "Ga", "N", "Ga", "N", "Ga", "N", "Ga", "N", "Ga", "N", "Ga", "N", "Ga", "N", "In", "N", "Ga", "N", "In", "N", "Ga", "N"], "positions_A": [[1.295, 0.0, 1.92], [3.238, 0.0, 1.92], [3.886, 1.591, 0.96], [0.648, 1.591, 0.96], [1.295, -1.591, 4.799], [3.238, -1.591, 4.799], [3.886, 0.0, 3.839], [0.648, 0.0, 3.839], [1.295, 3.182, 1.92], [3.238, 3.182, 1.92], [3.886, 4.773, 0.96], [0.648, 4.773, 0.96], [1.295, 1.591, 4.799], [3.238, 1.591, 4.799], [3.886, 3.182, 3.839], [0.648, 3.182, 3.839], [6.476, 0.0, 1.92], [8.419, 0.0, 1.92], [9.067, 1.591, 0.96], [5.829, 1.591, 0.96], [6.476, -1.591, 4.799], [8.419, -1.591, 4.799], [9.067, 0.0, 3.839], [5.829, 0.0, 3.839], [6.476, 3.182, 1.92], [8.419, 3.182, 1.92], [9.067, 4.773, 0.96], [5.829, 4.773, 0.96], [6.476, 1.591, 4.799], [8.419, 1.591, 4.799], [9.067, 3.182, 3.839], [5.829, 3.182, 3.839]]}, "structure_after_relaxing": {"cell_A": [[10.362, 0.0, 0.0], [0.0, 6.364, 0.0], [0.0, -3.182, 5.784]], "symbols": ["In", "N", "Ga", "N", "Ga", "N", "In", "N", "Ga", "N", "Ga", "N", "Ga", "N", "Ga", "N", "Ga", "N", "Ga", "N", "Ga", "N", "Ga", "N", "In", "N", "Ga", "N", "In", "N", "Ga", "N"], "positions_A": [[1.229, 0.014, 1.946], [3.313, 0.018, 1.843], [3.879, 1.583, 0.927], [0.597, 1.692, 0.874], [1.245, -1.596, 4.849], [3.159, -1.664, 4.917], [3.889, -0.015, 3.846], [0.619, -0.01, 3.955], [1.287, 3.172, 1.912], [3.25, 3.169, 1.949], [3.829, 4.783, 0.955], [0.646, 4.674, 0.892], [1.244, 1.59, 4.844], [3.181, 1.665, 4.906], [3.772, 3.195, 3.882], [0.706, 3.185, 3.816], [6.499, -0.0, 1.896], [8.473, -0.006, 1.928], [9.05, 1.6, 0.935], [5.825, 1.51, 0.857], [6.491, -1.606, 4.817], [8.441, -1.619, 4.832], [9.046, -0.019, 3.859], [5.996, -0.082, 3.755], [6.443, 3.176, 1.979], [8.557, 3.18, 1.967], [9.1, 4.753, 0.955], [5.743, 4.864, 1.003], [6.496, 1.623, 4.858], [8.601, 1.604, 4.841], [9.137, 3.189, 3.844], [5.686, 3.29, 3.911]]}}, "superlattice_before_relaxing": {"cell_A": [[10.362, 0.0, 0.0], [0.0, 6.364, 0.0], [0.0, 0.0, 22.316]], "symbols": ["Al", "N", "Al", "N", "Ga", "N", "Al", "N", "Al", "N", "Ga", "N", "Ga", "N", "Al", "N", "Ga", "N", "Al", "N", "Al", "N", "Ga", "N", "Al", "N", "Ga", "N", "Al", "N", "Ga", "N", "Al", "N", "Al", "N", "Ga", "N", "Al", "N", "Al", "N", "Ga", "N", "Ga", "N", "Al", "N", "Ga", "N", "Al", "N", "Al", "N", "Ga", "N", "Al", "N", "Ga", "N", "Al", "N", "Ga", "N", "In", "N", "Ga", "N", "Ga", "N", "In", "N", "Ga", "N", "Ga", "N", "Ga", "N", "Ga", "N", "Ga", "N", "Ga", "N", "Ga", "N", "Ga", "N", "In", "N", "Ga", "N", "In", "N", "Ga", "N", "In", "N", "Ga", "N", "Ga", "N", "In", "N", "Ga", "N", "Ga", "N", "Ga", "N", "Ga", "N", "Ga", "N", "Ga", "N", "Ga", "N", "Ga", "N", "In", "N", "Ga", "N", "In", "N", "Ga", "N"], "positions_A": [[1.299, 0.01, 1.784], [3.228, 0.039, 1.798], [3.882, 1.594, 0.902], [0.634, 1.594, 0.942], [1.32, 4.773, 4.478], [3.307, 4.771, 4.463], [3.893, 6.363, 3.58], [0.669, 6.363, 3.56], [1.301, 3.174, 1.786], [3.223, 3.143, 1.801], [3.886, 4.77, 0.909], [0.698, 4.771, 0.947], [1.322, 1.594, 4.471], [3.296, 1.593, 4.425], [3.902, 3.183, 3.578], [0.66, 3.185, 3.558], [6.47, 0.009, 1.786], [8.439, 0.036, 1.756], [9.063, 1.597, 0.895], [5.797, 1.628, 0.892], [6.444, 4.774, 4.479], [8.373, 4.773, 4.507], [9.058, 6.362, 3.593], [5.812, 6.363, 3.628], [6.462, 3.173, 1.79], [8.38, 3.142, 1.757], [9.067, 4.765, 0.901], [5.861, 4.738, 0.896], [6.445, 1.59, 4.47], [8.36, 1.589, 4.467], [9.047, 3.182, 3.587], [5.832, 3.183, 3.591], [1.299, 3.192, 7.157], [3.228, 3.221, 7.171], [3.882, 4.776, 6.276], [0.634, 4.776, 6.316], [1.32, 1.591, 9.851], [3.307, 1.589, 9.837], [3.893, 3.181, 8.953], [0.669, 3.181, 8.934], [1.301, 6.356, 7.159], [3.223, 6.325, 7.175], [3.886, 1.588, 6.283], [0.698, 1.589, 6.32], [1.322, 4.776, 9.844], [3.296, 4.775, 9.798], [3.902, 0.001, 8.951], [0.66, 0.003, 8.932], [6.47, 3.191, 7.159], [8.439, 3.218, 7.13], [9.063, 4.779, 6.269], [5.797, 4.81, 6.265], [6.444, 1.592, 9.852], [8.373, 1.591, 9.881], [9.058, 3.18, 8.966], [5.812, 3.181, 9.002], [6.462, 6.355, 7.164], [8.38, 6.324, 7.131], [9.067, 1.583, 6.275], [5.861, 1.556, 6.27], [6.445, 4.772, 9.844], [8.36, 4.771, 9.841], [9.047, 0.0, 8.96], [5.832, 0.001, 8.965], [1.229, 0.014, 12.694], [3.313, 0.018, 12.59], [3.879, 1.583, 11.675], [0.597, 1.692, 11.622], [1.245, 4.768, 15.596], [3.159, 4.7, 15.664], [3.889, 6.349, 14.593], [0.619, 6.354, 14.702], [1.287, 3.172, 12.659], [3.25, 3.169, 12.696], [3.829, 4.783, 11.702], [0.646, 4.674, 11.639], [1.244, 1.59, 15.591], [3.181, 1.665, 15.653], [3.772, 3.195, 14.629], [0.706, 3.185, 14.563], [6.499, 6.364, 12.643], [8.473, 6.358, 12.676], [9.05, 1.6, 11.682], [5.825, 1.51, 11.604], [6.491, 4.758, 15.565], [8.441, 4.745, 15.58], [9.046, 6.345, 14.606], [5.996, 6.282, 14.502], [6.443, 3.176, 12.727], [8.557, 3.18, 12.714], [9.1, 4.753, 11.702], [5.743, 4.864, 11.751], [6.496, 1.623, 15.605], [8.601, 1.604, 15.588], [9.137, 3.189, 14.592], [5.686, 3.29, 14.659], [1.229, 3.196, 18.478], [3.313, 3.2, 18.374], [3.879, 4.765, 17.459], [0.597, 4.874, 17.406], [1.245, 1.586, 21.38], [3.159, 1.518, 21.449], [3.889, 3.167, 20.378], [0.619, 3.172, 20.487], [1.287, 6.354, 18.443], [3.25, 6.351, 18.481], [3.829, 1.601, 17.487], [0.646, 1.492, 17.423], [1.244, 4.772, 21.376], [3.181, 4.847, 21.438], [3.772, 0.013, 20.413], [0.706, 0.003, 20.347], [6.499, 3.182, 18.428], [8.473, 3.176, 18.46], [9.05, 4.782, 17.466], [5.825, 4.692, 17.388], [6.491, 1.576, 21.349], [8.441, 1.563, 21.364], [9.046, 3.163, 20.391], [5.996, 3.1, 20.287], [6.443, 6.358, 18.511], [8.557, 6.362, 18.498], [9.1, 1.571, 17.486], [5.743, 1.682, 17.535], [6.496, 4.805, 21.389], [8.601, 4.786, 21.372], [9.137, 0.007, 20.376], [5.686, 0.108, 20.443]]}, "superlattice_after_relaxing": {"cell_A": [[10.362, 0.0, 0.0], [0.0, 6.364, 0.0], [0.0, 0.0, 22.316]], "symbols": ["Al", "N", "Al", "N", "Ga", "N", "Al", "N", "Al", "N", "Ga", "N", "Ga", "N", "Al", "N", "Ga", "N", "Al", "N", "Al", "N", "Ga", "N", "Al", "N", "Ga", "N", "Al", "N", "Ga", "N", "Al", "N", "Al", "N", "Ga", "N", "Al", "N", "Al", "N", "Ga", "N", "Ga", "N", "Al", "N", "Ga", "N", "Al", "N", "Al", "N", "Ga", "N", "Al", "N", "Ga", "N", "Al", "N", "Ga", "N", "In", "N", "Ga", "N", "Ga", "N", "In", "N", "Ga", "N", "Ga", "N", "Ga", "N", "Ga", "N", "Ga", "N", "Ga", "N", "Ga", "N", "Ga", "N", "In", "N", "Ga", "N", "In", "N", "Ga", "N", "In", "N", "Ga", "N", "Ga", "N", "In", "N", "Ga", "N", "Ga", "N", "Ga", "N", "Ga", "N", "Ga", "N", "Ga", "N", "Ga", "N", "Ga", "N", "In", "N", "Ga", "N", "In", "N", "Ga", "N"], "positions_A": [[1.284, 0.019, 1.788], [3.199, 0.055, 1.842], [3.845, 1.582, 0.914], [0.603, 1.583, 0.928], [1.292, 4.773, 4.469], [3.283, 4.77, 4.47], [3.871, 6.369, 3.607], [0.637, 6.365, 3.554], [1.281, 3.168, 1.77], [3.192, 3.136, 1.808], [3.816, 4.792, 0.943], [0.706, 4.785, 0.938], [1.293, 1.593, 4.466], [3.267, 1.598, 4.442], [3.877, 3.181, 3.587], [0.631, 3.184, 3.541], [6.439, 0.034, 1.824], [8.409, 0.036, 1.715], [9.055, 1.594, 0.846], [5.769, 1.65, 0.897], [6.421, 4.773, 4.49], [8.35, 4.773, 4.499], [9.029, 6.364, 3.574], [5.791, 6.377, 3.663], [6.435, 3.168, 1.834], [8.356, 3.149, 1.707], [9.104, 4.772, 0.865], [5.768, 4.74, 1.072], [6.427, 1.594, 4.498], [8.342, 1.593, 4.463], [9.02, 3.184, 3.563], [5.81, 3.172, 3.624], [1.281, 3.193, 7.145], [3.211, 3.224, 7.174], [3.861, 4.776, 6.28], [0.612, 4.777, 6.308], [1.306, 1.608, 9.838], [3.281, 1.597, 9.806], [3.881, 3.186, 8.953], [0.647, 3.181, 8.905], [1.278, 6.353, 7.165], [3.2, 6.321, 7.183], [3.866, 1.588, 6.297], [0.678, 1.586, 6.317], [1.304, 4.752, 9.842], [3.275, 4.763, 9.816], [3.886, -0.008, 8.958], [0.644, -0.002, 8.946], [6.453, 3.191, 7.173], [8.421, 3.222, 7.146], [9.044, 4.779, 6.27], [5.778, 4.807, 6.271], [6.434, 1.568, 9.84], [8.347, 1.592, 9.899], [9.048, 3.184, 8.993], [5.799, 3.179, 9.02], [6.445, 6.353, 7.16], [8.366, 6.322, 7.148], [9.05, 1.585, 6.282], [5.844, 1.559, 6.287], [6.436, 4.789, 9.831], [8.347, 4.768, 9.909], [9.037, -0.007, 8.993], [5.814, -0.002, 8.938], [1.24, -0.003, 12.684], [3.332, -0.002, 12.538], [3.901, 1.596, 11.668], [0.628, 1.702, 11.64], [1.272, 4.767, 15.604], [3.187, 4.7, 15.659], [3.899, 6.342, 14.559], [0.651, 6.353, 14.704], [1.301, 3.18, 12.679], [3.276, 3.18, 12.693], [3.899, 4.763, 11.668], [0.627, 4.658, 11.641], [1.275, 1.591, 15.592], [3.214, 1.659, 15.638], [3.804, 3.196, 14.623], [0.728, 3.186, 14.579], [6.522, 6.342, 12.605], [8.498, 6.36, 12.712], [9.063, 1.606, 11.73], [5.838, 1.49, 11.611], [6.514, 4.754, 15.552], [8.463, 4.748, 15.59], [9.072, 6.345, 14.619], [6.006, 6.258, 14.466], [6.457, 3.194, 12.669], [8.569, 3.177, 12.759], [9.065, 4.749, 11.732], [5.83, 4.867, 11.58], [6.509, 1.609, 15.567], [8.615, 1.601, 15.592], [9.155, 3.189, 14.613], [5.718, 3.292, 14.62], [1.25, 3.195, 18.494], [3.336, 3.196, 18.375], [3.903, 4.763, 17.455], [0.623, 4.871, 17.416], [1.261, 1.565, 21.394], [3.186, 1.505, 21.477], [3.902, 3.157, 20.385], [0.644, 3.17, 20.519], [1.315, 6.359, 18.437], [3.281, 6.356, 18.476], [3.858, 1.602, 17.476], [0.671, 1.498, 17.424], [1.261, 4.797, 21.374], [3.203, 4.857, 21.416], [3.798, 0.022, 20.407], [0.723, 0.009, 20.332], [6.521, 3.18, 18.416], [8.498, 3.174, 18.447], [9.071, 4.786, 17.464], [5.848, 4.694, 17.383], [6.506, 1.6, 21.372], [8.472, 1.566, 21.349], [9.062, 3.16, 20.364], [6.012, 3.101, 20.276], [6.456, 6.359, 18.523], [8.569, 6.368, 18.477], [9.12, 1.573, 17.475], [5.774, 1.676, 17.514], [6.508, 4.786, 21.418], [8.616, 4.792, 21.3], [9.148, 0.018, 20.339], [5.718, 0.107, 20.479]]}, "run_times": ["r²SCAN+rVV10 relaxation of a strained layer in VASP, 2 runs (32 atoms): 784 to 2,125 s each on 16 vCPUs (AMD EPYC).", "r²SCAN and HSE06 levels of a strained layer in VASP, 2 runs (32 atoms): 1,352 to 5,205 s each on 16 vCPUs (AMD EPYC, Intel Xeon).", "r²SCAN levels of a strained layer, without and with spin–orbit coupling, in VASP, 2 runs (32 atoms): 595 to 1,272 s each on 16 vCPUs (Intel Xeon).", "r²SCAN relaxation of the superlattice in VASP (128 atoms): 1,404 s on 60 vCPUs (Intel Xeon)."]}